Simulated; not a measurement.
{"material": "amorphous Hf₈₁La₁₉ oxide", "family": "amorphous high-κ oxides", "design": {"base": "Hf", "second": "La", "second_percent": 19, "third": null, "third_percent": 0, "fourth": null, "fourth_percent": 0, "nitrogen": 0}, "nominal_atomic_percent": {"Hf": 27.88, "La": 6.54, "O": 65.58}, "method": "One cell of this glass, which learned potentials quenched from the melt and DFT then relaxed. One cell's values scatter about the glass's. Springs kept the hot anions from pairing. So fast a quench leaves more disorder than a real glass has, and the composition may really crystallise or unmix. VASP then calculated the cells in r²SCAN+rVV10 at one k-point, without spin. A cell counts as relaxed if no force is over 0.15 eV/Å. A learned potential proposes how the ions follow a strain or a field, and directions in which it slides are pinned. That can leave one cell's modulus a fifth too high. The moduli are Voigt's averages, an upper bound. Neighbours are counted within 1.32 times the cation's usual distance to its three nearest anions, and their means are over the cations. The mean bond length averages each kind of bond's median. The formation energy is from the elements' crystals and molecules, whose runs had their own cutoff and k-meshes, with no correction. The electrons' responses are plain r²SCAN's. The spectrum is of independent electrons on a finer mesh, with the empty bands raised by HSE06's shift. Tauc's line is fitted where α is 30,000 to 200,000 per cm, and no gap is given where it ends well below the cells' lowest transitions. The index is at 633 nm, from ε∞ in a finite field, with that spectrum's dispersion.", "check_against_measurements": {"summary": "Against measurements on dense films and bulk glasses of oxides and oxynitrides, this method's mean error, and its root-mean-square error in a change, were: density 1% low and 5% (45 cases); Young's modulus 18% low and 21% (29 cases); index 1% high and 3% (34 cases); dielectric constant κ 3% low and 37% (76 cases); Tauc gap 13% low and 23% (31 cases, and 1 with no value). Over amorphous materials of all sorts, they were 1% high and 2% for 50 bond lengths, and 1% high and 13% for 53 coordination numbers. No formation energy or thermal conductivity was compared.", "properties": {"density": {"bar": "met", "least_change_taken_as_resolved": "12%"}, "Young's modulus": {"bar": "missed, with an error in a change of 21% (23% among films), against a bar of 11% and 64% for predicting no change", "least_change_taken_as_resolved": "26%"}, "refractive index": {"bar": "missed, with an error in a change of 4.1% among films, against a bar of 3.5% and 19% for predicting no change", "least_change_taken_as_resolved": "7%"}, "dielectric constant κ": {"bar": "missed, with an error in a change of 37% (45% among films), against a bar of 15% and 90% for predicting no change", "least_change_taken_as_resolved": "57%"}, "Tauc gap": {"bar": "missed, with an error in a change of 23%, against a bar of 9% and 39% for predicting no change", "least_change_taken_as_resolved": "26%"}, "mean bond length": {"bar": "missed, with an error in a change of 2.7% among films, against a bar of 2% and 22% for predicting no change", "least_change_taken_as_resolved": "4%"}, "mean coordination number": {"bar": "missed, with an error in a change of 13% (15% among films), against a bar of 10% and 69% for predicting no change", "least_change_taken_as_resolved": "17%"}}}, "atoms_in_the_cell": {"Hf": 28, "La": 6, "O": 65}, "density_g_per_cm3": 8.107, "youngs_modulus_gpa": 119.93, "mean_coordination": 6.118, "mean_bond_length_angstrom": 2.162, "formation_energy_ev_per_atom": -3.716, "bulk_modulus_gpa": 122.47, "shear_modulus_gpa": 44.857, "failures": [], "structure_from_the_learned_potential": {"cubic_cell_side_angstrom": 11.233, "positions_angstrom": {"Hf": [[4.426, 4.808, 8.962], [0.787, 6.882, 8.306], [0.602, 9.731, 10.732], [7.561, 6.786, 3.354], [8.665, 9.221, 0.724], [10.133, 4.008, 10.075], [5.767, 6.821, 11.193], [3.423, 7.821, 6.717], [8.549, 0.255, 6.049], [0.974, 9.785, 5.546], [7.295, 2.888, 3.821], [10.631, 3.46, 5.312], [2.071, 4.595, 3.468], [10.171, 6.594, 5.246], [3.648, 10.593, 3.69], [7.102, 10.245, 3.397], [9.989, 4.394, 1.914], [9.592, 9.226, 8.261], [7.198, 2.023, 8.691], [6.214, 0.937, 0.929], [9.742, 0.881, 10.42], [4.951, 4.644, 5.228], [5.291, 1.098, 6.176], [4.379, 7.151, 3.26], [4.516, 3.758, 1.417], [11.06, 1.146, 7.647], [2.28, 2.144, 5.812], [3.545, 9.751, 0.536]], "La": [[6.296, 9.631, 9.338], [0.511, 7.509, 2.298], [6.681, 8.585, 6.18], [7.777, 5.616, 7.771], [3.65, 1.497, 9.473], [1.136, 1.28, 2.142]], "O": [[9.332, 5.207, 0.276], [1.014, 2.727, 4.094], [8.508, 3.731, 8.982], [0.669, 2.923, 6.863], [8.224, 8.569, 2.571], [5.223, 10.845, 11.024], [5.664, 0.576, 8.285], [1.855, 8.609, 0.632], [3.002, 4.048, 5.281], [4.24, 4.934, 3.176], [7.316, 8.087, 11.121], [7.207, 1.77, 6.621], [2.421, 6.628, 3.234], [1.569, 8.484, 7.092], [10.496, 8.581, 0.724], [5.44, 5.025, 7.092], [9.465, 4.8, 6.169], [8.086, 7.872, 8.247], [10.044, 1.573, 5.828], [0.398, 5.241, 4.737], [2.836, 6.364, 8.069], [4.559, 8.254, 10.768], [6.125, 8.28, 3.888], [11.056, 10.896, 9.153], [9.075, 1.085, 8.305], [3.026, 9.185, 5.134], [9.482, 6.14, 3.098], [7.842, 10.92, 1.527], [7.648, 1.345, 10.604], [6.088, 6.108, 9.398], [4.68, 2.128, 0.314], [11.202, 8.298, 9.405], [4.458, 6.749, 5.271], [2.966, 0.029, 1.838], [0.589, 5.008, 2.001], [1.449, 0.377, 6.609], [8.286, 9.84, 4.945], [0.009, 5.301, 9.146], [10.437, 7.28, 7.121], [9.298, 3.342, 3.586], [3.931, 8.884, 2.414], [6.797, 4.922, 4.185], [3.603, 1.073, 4.714], [7.716, 0.937, 4.144], [2.377, 10.707, 10.39], [5.601, 2.75, 4.951], [4.503, 5.113, 11.21], [7.822, 10.214, 7.486], [4.813, 8.751, 7.664], [5.962, 6.506, 1.999], [2.991, 3.591, 9.365], [10.92, 11.227, 0.581], [11.02, 2.218, 9.478], [10.193, 2.738, 0.631], [1.428, 10.798, 3.858], [6.42, 2.838, 2.05], [3.764, 2.01, 7.125], [2.687, 3.235, 1.999], [11.217, 8.246, 4.564], [5.466, 11.222, 2.597], [5.684, 3.238, 9.069], [10.377, 10.33, 6.664], [8.85, 10.098, 10.071], [5.585, 10.595, 5.171], [8.154, 6.982, 5.297]]}}, "structure_relaxed_by_dft": {"cubic_cell_side_angstrom": 11.207, "positions_angstrom": {"Hf": [[4.392, 4.801, 8.946], [0.788, 6.859, 8.282], [0.604, 9.712, 10.699], [7.547, 6.763, 3.342], [8.648, 9.2, 0.719], [10.098, 3.993, 10.065], [5.736, 6.801, 11.165], [3.418, 7.797, 6.701], [8.53, 0.259, 6.026], [0.975, 9.758, 5.543], [7.279, 2.88, 3.827], [10.611, 3.455, 5.309], [2.069, 4.585, 3.459], [10.14, 6.581, 5.228], [3.646, 10.565, 3.683], [7.104, 10.213, 3.378], [9.96, 4.374, 1.917], [9.576, 9.187, 8.226], [7.178, 2.023, 8.657], [6.204, 0.948, 0.932], [9.698, 0.87, 10.388], [4.94, 4.627, 5.212], [5.268, 1.092, 6.159], [4.376, 7.133, 3.252], [4.507, 3.749, 1.417], [11.039, 1.138, 7.627], [2.275, 2.147, 5.8], [3.545, 9.74, 0.534]], "La": [[6.294, 9.601, 9.326], [0.51, 7.497, 2.297], [6.663, 8.568, 6.151], [7.751, 5.607, 7.756], [3.663, 1.486, 9.451], [1.114, 1.264, 2.142]], "O": [[9.265, 5.188, 0.292], [1.011, 2.723, 4.093], [8.475, 3.712, 8.972], [0.668, 2.917, 6.856], [8.228, 8.542, 2.564], [5.206, 10.836, 10.991], [5.656, 0.565, 8.233], [1.859, 8.595, 0.632], [2.992, 4.049, 5.273], [4.234, 4.929, 3.169], [7.272, 8.083, 11.105], [7.191, 1.789, 6.583], [2.418, 6.617, 3.248], [1.563, 8.459, 7.082], [10.479, 8.561, 0.704], [5.433, 5.0, 7.075], [9.436, 4.79, 6.162], [8.052, 7.855, 8.236], [10.028, 1.569, 5.806], [0.404, 5.238, 4.735], [2.838, 6.329, 8.045], [4.532, 8.239, 10.73], [6.118, 8.263, 3.857], [11.018, 10.864, 9.126], [9.046, 1.073, 8.267], [3.027, 9.159, 5.124], [9.473, 6.129, 3.1], [7.838, 10.907, 1.515], [7.614, 1.333, 10.568], [6.061, 6.098, 9.371], [4.672, 2.128, 0.316], [11.194, 8.281, 9.372], [4.472, 6.74, 5.264], [2.964, 0.04, 1.84], [0.588, 4.993, 1.999], [1.465, 0.37, 6.607], [8.287, 9.807, 4.923], [11.185, 5.304, 9.143], [10.4, 7.272, 7.109], [9.281, 3.335, 3.592], [3.929, 8.866, 2.402], [6.787, 4.912, 4.175], [3.598, 1.068, 4.715], [7.707, 0.931, 4.123], [2.373, 10.704, 10.366], [5.579, 2.734, 4.927], [4.476, 5.104, 11.182], [7.813, 10.187, 7.456], [4.81, 8.716, 7.646], [5.957, 6.471, 1.989], [2.962, 3.581, 9.382], [10.875, 11.194, 0.582], [10.969, 2.212, 9.452], [10.163, 2.723, 0.64], [1.423, 10.769, 3.853], [6.411, 2.837, 2.052], [3.762, 2.04, 7.107], [2.682, 3.224, 2.001], [11.198, 8.223, 4.556], [5.457, 11.18, 2.579], [5.654, 3.224, 9.046], [10.363, 10.306, 6.64], [8.823, 10.062, 10.039], [5.58, 10.571, 5.136], [8.128, 6.965, 5.282]]}}, "run_times": ["melt and quench on the learned potential PET-MAD-S 1.6 (with VASP's single points, to correct its pressure), 6 runs (96 to 104 atoms): 5,334 to 9,306 s each on 4 vCPUs (AMD EPYC, Intel Xeon).", "r²SCAN+rVV10 relaxation in VASP, 6 runs (96 to 104 atoms): 430 to 1,486 s each on 16 vCPUs (AMD EPYC, Intel Xeon).", "r²SCAN response to a field in VASP, 4 runs (96 to 104 atoms): 1,646 to 3,503 s each on 16 vCPUs (AMD EPYC, Intel Xeon).", "r²SCAN+rVV10 force constants in VASP, 4 runs (96 to 104 atoms): 482 to 1,218 s each on 16 vCPUs (AMD EPYC, Intel Xeon).", "r²SCAN+rVV10 elastic constants in VASP, 6 runs (96 to 104 atoms): 1,103 to 2,516 s each on 16 vCPUs (AMD EPYC, Intel Xeon).", "HSE06 levels in VASP, 4 runs (96 to 104 atoms): 195 to 534 s each on 16 vCPUs (AMD EPYC, Intel Xeon).", "r²SCAN optical spectrum in VASP, 4 runs (96 to 104 atoms): 1,077 to 1,376 s each on 16 vCPUs (AMD EPYC)."]}